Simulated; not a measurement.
{"formula": "RbCuBr2F", "space_group": "P2_1/m", "property": "Bader charges", "method": {"name": "r²SCAN+U+rVV10 (U = 3 eV on Cu), with Bader's analysis of the density", "program": "our DFT code", "known_error": "In our tests on over 100 crystals, our DFT code's and VASP's mean charges of an element differed by 0.01 e in the median, and by about 0.3 e at most, in perchlorates, where our DFT code's match a calculation with all the electrons."}, "notes": ["A Bader charge is not an oxidation state: in a salt it's usually smaller, and in an alloy it also counts how the atoms share the space.", "Our own script averages the atoms' charges, and gives any maximum of the density on a bond between two like atoms of a non-metal or metalloid to those atoms.", "The remaining notes are on the crystal's structure and ground state.", "In our tests on five chlorides and bromides, the gap in r²SCAN with a U was up to 1.5 eV too narrow. We have tested no fluoride, whose gap may be several eV too narrow.", "r²SCAN+U+rVV10 can choose the wrong magnetic order, or give one to a crystal that really has none."], "caution": "The crystal's structure or ground state is in some doubt; see the notes after the results.", "structure": {"cell": {"a": 7.301, "b": 4.262, "c": 8.212, "beta": 107.03}, "sites": [["Rb", "2e", 0.1109, 0.25, 0.3178], ["Cu", "2e", 0.3767, 0.25, 0.79], ["Br", "2e", 0.6012, 0.25, 0.3715], ["Br", "2e", 0.7005, 0.25, 0.956], ["F", "2e", 0.1152, 0.25, 0.6913]], "relaxed_in": "r²SCAN+U+rVV10 (U = 3 eV on Cu)", "starting_structure": "a calculated one from the Alexandria database"}, "values": {"mean_charges_e": {"Rb": 0.87, "Cu": 1.01, "Br": -0.56, "F": -0.77}, "mean_basin_volumes_Å3": {"Rb": 26.1, "Cu": 12.1, "Br": 34.1, "F": 15.6}}, "ground_state": {"method": "r²SCAN+U+rVV10", "program": "our DFT code", "energy_above_hull_meV_per_atom": 49, "magnetic_order": "antiferromagnetic"}, "notes_on_the_results": {"notes": ["The remaining notes are on the crystal's structure and ground state.", "The crystal's relaxation moved far from the starting structure."]}, "run_times": {"this_property": ["Our DFT code, r²SCAN+U+rVV10 single point with Bader charges (20 atoms, 80 k-points, spin-polarised): 82 s on 16 vCPUs (Intel Xeon)."]}}